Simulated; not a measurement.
{"formula": "Tl4LaNp3O12", "space_group": "Im-3m", "property": "effective masses", "method": {"name": "r²SCAN without spin–orbit coupling or phonons, as the bare bands' conductivity masses, averaged over each edge's carriers at 300 K", "program": "The DFT code and BoltzTraP2 26.3.1"}, "notes": ["The distance to the next band is the least at one k-point, among the states within 0.1 eV of the edge.", "The masses are averaged over magnetic domains.", "The moments are held in their order, which a real crystal may have lost at 300 K. Another order, even of nearly the same energy, can halve or double a heavy mass.", "The calculated cell is nearly 8 copies of a smaller one. That folds the bands, so the next band can be the same one, brought from another wavevector.", "In reality an actinide's 5f bands are much changed by spin–orbit coupling and by correlation, which are left out, so the figures for any edge that is made of them are only a rough guide.", "The remaining notes are on the crystal's structure and ground state.", "A partly filled 5f shell has several states in r²SCAN, and a calculation can end in one that is up to 0.1 eV per atom above the lowest, with another gap and another ranking of the magnetic orders.", "The ground state's moments on neptunium are the spins alone, without the orbital moments that spin–orbit coupling brings. The real moments on neptunium, and their order, may be quite different, or they may vanish.", "r²SCAN puts the filled 5f levels of neptunium too high and the empty ones too low, so the real gap may be much wider than r²SCAN's, as it was by 1.5 to 2 eV in our tests of three dioxides.", "The ground state's band edges weren't searched for again with spin–orbit coupling, so its gap with that may be too wide. The ground state's two gaps alone don't show whether spin–orbit coupling has inverted the bands.", "With spin–orbit coupling a gap in r²SCAN is usually too narrow, unless the bands are inverted, so it needn't be nearer the real one than the gap without.", "r²SCAN can choose the wrong magnetic order, or give one to a crystal that really has none."], "caution": "Some of these results are doubtful; see the notes after them.", "structure": {"cell": {"a": 8.715}, "sites": [["Tl", "8c", 0.25, 0.25, 0.25], ["La", "2a", 0, 0, 0], ["Np", "6b", 0, 0.5, 0.5], ["O", "12d", 0.25, 0, 0.5], ["O", "12e", 0.2739, 0, 0]], "relaxed_in": "r²SCAN", "starting_structure": "a calculated one from the Alexandria database"}, "values": {"electron_mass_mₑ": 3.2, "electron_density_of_states_mass_mₑ": 4.6, "effective_density_of_conduction_states_at_300_K_per_cm3": 2.4e+20, "distance_to_the_next_conduction_band_of_its_spin_eV": 0.0, "hole_mass_mₑ": 9.7, "hole_density_of_states_mass_mₑ": 6.8, "effective_density_of_valence_states_at_300_K_per_cm3": 4.4e+20, "distance_to_the_next_valence_band_of_its_spin_eV": 0.37}, "ground_state": {"method": "r²SCAN", "program": "dft", "energy_above_hull_meV_per_atom": 33, "magnetic_order": "antiferromagnetic"}, "notes_on_the_results": {"notes": ["Spin–orbit coupling, which is left out, takes much of r²SCAN's gap, so the real masses may be far from these, and even several times lighter.", "Two bands of one spin meet at the conduction bottom, to within 5 meV.", "The gap of these bands, 0.48 eV, is well under HSE06's, 2.75, so their edges may be other states than the real ones, or have other shapes.", "The remaining notes are on the crystal's structure and ground state.", "In its magnetic order, a distortion shifts atoms by up to 0.08 Å, which is averaged out in the structure that is given."], "on_the_method": {"known_error": "We have no test on magnets or on bands as narrow as its electrons' and holes', whose masses depend strongly on the functional, and whose real carriers often hop as small polarons."}}, "run_times": {"this_property": ["r²SCAN single point with band energies, 6 runs (40 atoms, 54 k-points, spin-polarised): from 1.7 min (bands at 18 k-points) to 21 min (bands at 160 k-points) on 16 vCPUs (Intel Xeon), summing to 64 min.", "BoltzTraP2, band interpolation and Boltzmann transport (40 atoms, 20 bands, 126 irreducible k-points): 5 s on 4 vCPUs (AMD EPYC).", "Together these used 17 vCPU-hours."]}}